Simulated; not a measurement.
{"formula": "ScRh5Ga4", "space_group": "P4/mmm", "property": "relaxed structure and formation energy", "method": {"name": "r²SCAN", "program": "dft", "known_error": "On alloys and other crystals with few anions or none in our tests, it missed measured formation enthalpies by 0.05 eV per atom and volumes by 1.5% on average. Its competing phases and elements may have used any of our builds. Put on one zero, their energies agreed within 0.13 meV per atom in nine of ten, but about one magnetic run in fifty ended in another state."}, "notes": ["A learned potential took the relaxation's first steps, and DFT finished it. No distortion of lower symmetry was looked for, except any that an order of spins or orbitals brings, so the crystal may be unstable against one.", "The hull is built from a list of measured and predicted phases of these elements, in the same method. Most of those were relaxed by a learned potential and then loosely by DFT, which in a few left the potential's cell as it was.", "In our tests the cohesive energies of 22 transition metals missed by 0.4 eV per atom on average, and a compound carries its elements' errors in proportion.", "The states at the Fermi level are averaged over about 0.1 eV.", "A label such as Rh1 counts that element's sites, in the structure's order.", "The formation energy is relative to hcp Sc (ferromagnetic in r²SCAN, unlike the real metal; the moments lower that metal by about 40 meV per Sc atom), fcc Rh and α-Ga.", "Our list of phases has no other structure of this formula, so none was compared."], "values": {"formation_energy_eV_per_atom": -0.8, "energy_above_hull_meV_per_atom": 63, "cohesive_energy_eV_per_atom": 5.06, "band_gap_eV": 0.0, "states_at_fermi_level_per_eV_per_atom": 0.36, "unenhanced_sommerfeld_coefficient_mJ_per_K2_per_mol_of_atoms": 0.86, "density_g_per_cm3": 9.88, "volume_Å3_per_atom": 14.1, "magnetic_order": "none", "dimensions_of_bonding": 3, "is_polar": false, "nearest_neighbours_Å": {"Rh–Ga": 2.59, "Sc–Rh": 2.73}, "neighbours": {"Sc": "8 Rh at 2.73 Å, 4 Sc at 3.05 Å and 2 Ga at 3.11 Å", "Rh1": "8 Ga at 2.62 Å and 6 Rh (2 at 2.95 and 4 at 3.05 Å)", "Rh2": "4 Ga at 2.59 Å, 4 Sc at 2.73 Å and 5 Rh (1 at 2.94 and 4 at 3.05 Å)", "Rh3": "8 Ga (4 at 2.61 and 4 at 2.63 Å) and 6 Rh (1 at 2.94, 1 at 2.95 and 4 at 3.05 Å)", "Ga1": "8 Rh (4 at 2.59 and 4 at 2.63 Å), 5 Ga (1 at 2.97 and 4 at 3.05 Å) and 1 Sc at 3.11 Å", "Ga2": "8 Rh (4 at 2.61 and 4 at 2.62 Å) and 6 Ga (1 at 2.96, 1 at 2.97 and 4 at 3.05 Å)"}, "lowest_mixture_of_other_formulas": [{"formula": "ScRh4Ga3", "space_group": "R-3m", "share_of_atoms": 0.8, "formation_energy_eV_per_atom": -0.897, "structure_is_by_analogy": true}, {"formula": "RhGa", "space_group": "Pm-3m", "share_of_atoms": 0.2, "formation_energy_eV_per_atom": -0.727, "structure_is_from": "the Materials Project"}], "energy_above_that_mixture_meV_per_atom": 63}, "structure": {"cell": {"a": 3.053, "c": 15.124}, "sites": [["Sc", "1a", 0, 0, 0], ["Rh", "1d", 0.5, 0.5, 0.5], ["Rh", "2h", 0.5, 0.5, 0.1103], ["Rh", "2h", 0.5, 0.5, 0.3048], ["Ga", "2g", 0, 0, 0.2054], ["Ga", "2g", 0, 0, 0.402]], "relaxed_in": "r²SCAN", "before_relaxation": {"source": "a calculated one from the Alexandria database", "space_group": "P4/mmm", "cell": {"a": 3.092, "c": 15.202}, "sites": [["Sc", "1a", 0, 0, 0], ["Rh", "1d", 0.5, 0.5, 0.5], ["Rh", "2h", 0.5, 0.5, 0.1089], ["Rh", "2h", 0.5, 0.5, 0.3038], ["Ga", "2g", 0, 0, 0.2046], ["Ga", "2g", 0, 0, 0.4015]]}}, "notes_on_the_results": {"notes": ["No lower state came from starting with parallel or opposed spins."]}, "run_times": {"relaxation_and_ground_state": ["The learned potential PET-MAD, first guess at the structure, which DFT may not use (10 atoms): 10 s on 4 vCPUs (Intel Xeon).", "r²SCAN single point, 10 runs: from 11 s (10 atoms, 64 k-points, spin-polarised) to 36 s (20 atoms, 128 k-points, spin-polarised, light settings) on 4 vCPUs, summing to 3.5 min.", "r²SCAN single point (20 atoms, 128 k-points, spin-polarised, light settings): 14 s on 16 vCPUs (AMD EPYC).", "r²SCAN relaxation (10 atoms, 288 k-points, 6 steps): 27 s on 4 vCPUs (AMD EPYC).", "r²SCAN relaxation (10 atoms, 676 k-points, 5 steps): 11 s on 16 vCPUs (AMD EPYC).", "r²SCAN single point with band energies (10 atoms, 324 k-points, bands at 162 k-points): 8 s on 16 vCPUs (AMD EPYC).", "Together these used 25 vCPU-minutes."]}}